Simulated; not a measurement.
{"formula": "Sm2Ta2O7Cl2", "space_group": "C2/m", "property": "orbital make-up of the electronic states", "method": {"name": "r²SCAN, with Löwdin's projections of the states", "program": "our DFT code", "known_error": "In our tests on 61 crystals, our DFT code and VASP agreed within 0.05 eV on a centre and 1 point on a share nine times in ten, but another choice of orbitals often changes a share by 10 to 60% of itself, and typically moves a centre by 0.1 eV, or by 0.3 for an early metal's d and 0.7 for a metal's p."}, "notes": ["Our DFT code projects the states on free atoms' orbitals, made orthogonal by Löwdin's method, and our own script averages over energy, so counts and shares are approximate.", "A shell's centre is the mean energy of the middle 80% of its filled states, over all its element's atoms, and its marks are the means around their 10% and 90% points. Its count includes its share of the bonds, so a formally empty shell has one too.", "What a shell has below the lowest energy that is counted, as in the 2s bands of N, O and F, is left out, so its count can be short.", "Energies are from the valence-band top, and states are counted down to −12 eV. A shell may have gaps between its marks, so its centre is a mean and needn't be a level. Weight in a distant band can pull a mark far out, and the centre too.", "The shares of the highest filled and the lowest empty state are means over any states that are degenerate with them. Those within 0.3 eV can differ, since a flatter band nearby can outweigh that state.", "The rest of the states lies in shells that aren't named, such as most elements' outer s, or in no orbital, as between the atoms. Most metals' empty p shells aren't projected on, so their neighbours' counts and shares take in part of that weight.", "The d shell of Sm is wide enough to take in part of the neighbours' states, so its weight in the filled states can be too high.", "These states are calculated without spin–orbit coupling, which would split Ta 5d.", "The remaining notes are on the crystal's structure and ground state.", "Sm is calculated as trivalent, with its 4f electrons held in the core, so their moment and levels are left out. Its PAW file is pslibrary's, regenerated with an added f projector that was set by agreement with VASP.", "Sm's empty 4f level may really lie below the conduction band, and narrow the gap.", "The gap in r²SCAN is usually too narrow, unless a real 4f level lies inside it.", "The ground state's values with spin–orbit coupling are our DFT code's without it, plus the changes that VASP finds in r²SCAN, since our DFT code can't add it with our PAW files that hold 4f electrons in the core."], "values": {"filled_shells": {"Sm 5d": {"electrons_per_atom": 1.2, "centre_eV": -2.35, "lower_mark_eV": -4.1, "upper_mark_eV": -0.8}, "Ta 5d": {"electrons_per_atom": 2.3, "centre_eV": -3.69, "lower_mark_eV": -5.1, "upper_mark_eV": -1.7}, "O 2p": {"electrons_per_atom": 4.9, "centre_eV": -2.18, "lower_mark_eV": -4.5, "upper_mark_eV": -0.4}, "Cl 3p": {"electrons_per_atom": 5.4, "centre_eV": -1.4, "lower_mark_eV": -2.9, "upper_mark_eV": -0.3}}, "shares_within_0.3_eV_of_the_valence_band_top_percent": {"O 2p": 60, "Cl 3p": 36, "Sm 5d": 2, "Ta 5d": 1, "the rest": 2}, "shares_within_0.3_eV_of_the_conduction_band_bottom_percent": {"Ta 5d": 86, "O 2p": 9, "Sm 5d": 2, "the rest": 2}, "shares_of_the_highest_filled_state_percent": {"Cl 3p": 54, "O 2p": 44, "Sm 5d": 1, "the rest": 1}, "shares_of_the_lowest_empty_state_percent": {"Ta 5d": 92, "O 2p": 6, "Sm 5d": 2, "the rest": 1}}, "structure": {"cell": {"a": 15.309, "b": 3.902, "c": 6.87, "beta": 113.84}, "sites": [["Sm", "4i", 0.3071, 0, 0.3369], ["Ta", "4i", 0.0348, 0, 0.2994], ["O", "2a", 0, 0, 0], ["O", "4i", 0.0819, 0, 0.6547], ["O", "4i", 0.1761, 0, 0.4333], ["O", "4i", 0.4532, 0, 0.6592], ["Cl", "4i", 0.3211, 0, 0.9342]], "relaxed_in": "r²SCAN", "starting_structure": "a calculated one from the Materials Project"}, "ground_state": {"method": "r²SCAN", "program": "our DFT code", "energy_above_hull_meV_per_atom": 0, "magnetic_order_without_4f_moments": "none"}, "run_times": {"this_property": ["Our DFT code, r²SCAN single point with density of states (13 atoms, 196 k-points, 2,025-point k-mesh for the density of states): 39 s on 16 vCPUs (AMD EPYC)."]}}